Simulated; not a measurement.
{"formula": "LaRuSn", "space_group": "C2/m", "property": "relaxed structure and formation energy", "method": {"name": "r²SCAN", "program": "dft", "known_error": "On alloys and other crystals with few anions or none in our tests, it missed measured formation enthalpies by 0.05 eV per atom and volumes by 1.5% on average. Its competing phases and elements may have used one too. Put on one zero, their energies agreed within 0.13 meV per atom in nine of ten, but about one magnetic run in fifty ended in another state."}, "notes": ["The values with spin–orbit coupling rest on a further run, with no atom moved. All the others leave it out.", "The hull is built from a list of measured and predicted phases of these elements, in the same method. Most of those were relaxed by a learned potential and then loosely by DFT, which in a few left the potential's cell as it was.", "In our tests the cohesive energies of 22 transition metals missed by 0.4 eV per atom on average, and a compound carries its elements' errors in proportion.", "The states at the Fermi level are averaged over about 0.1 eV.", "The formation energy is relative to double hcp La, hcp Ru and grey Sn.", "r²SCAN puts grey tin, the reference for Sn, about 0.1 eV per atom too far below white tin, the metal (against the real difference in Mehl et al., arXiv:2010.07168). So a metal's formation energy can be about 0.1 eV too high for each Sn atom, as our fit to measured intermetallics also finds, with a wide scatter. That changes its energy above the hull only where elemental Sn is a competing phase."], "values": {"formation_energy_eV_per_atom": -0.627, "energy_above_hull_meV_per_atom": 0, "cohesive_energy_eV_per_atom": 5.12, "band_gap_eV": 0.0, "states_at_fermi_level_per_eV_per_atom": 0.39, "unenhanced_sommerfeld_coefficient_mJ_per_K2_per_mol_of_atoms": 0.92, "density_g_per_cm3": 8.22, "volume_Å3_per_atom": 24.14, "magnetic_order": "none", "formation_energy_with_spin_orbit_eV_per_atom": -0.626, "band_gap_with_spin_orbit_eV": 0.0, "states_at_fermi_level_with_spin_orbit_per_eV_per_atom": 0.39, "dimensions_of_bonding": 3, "is_polar": false, "nearest_neighbours_Å": {"La–Ru": 2.61, "Ru–Sn": 2.68}, "neighbours": {"La": "5 Ru (2 at 2.61 to 2.73 and 3 at 3.52 to 3.66 Å, the nearest two 151° apart), 7 Sn at 3.51 to 3.65 Å and 4 La (2 at 3.83, 1 at 3.92 and 1 at 3.99 Å)", "Ru": "4 La (1 at 2.61, 1 at 2.73 and 2 at 3.52 Å), 3 Sn (2 at 2.68 and 1 at 2.74 Å) and 2 Ru at 3.06 Å", "Sn": "3 Ru (2 at 2.68 and 1 at 2.74 Å), 1 Sn at 3.15 Å and 7 La at 3.51 to 3.65 Å [1 more Sn at 3.53 Å]"}, "lowest_mixture_of_other_formulas": [{"formula": "LaSn", "space_group": "Cmcm", "share_of_atoms": 0.667, "formation_energy_eV_per_atom": -0.919, "structure_is_from": "the Materials Project"}, {"formula": "Ru", "share_of_atoms": 0.333}], "energy_above_that_mixture_meV_per_atom": -14}, "structure": {"cell": {"a": 11.87, "b": 4.865, "c": 5.178, "beta": 104.31}, "sites": [["La", "4i", 0.13, 0, 0.3288], ["Ru", "4i", 0.1882, 0, 0.8498], ["Sn", "4i", 0.4085, 0, 0.1744]], "relaxed_in": "r²SCAN", "before_relaxation": {"source": "a calculated one from the Open Quantum Materials Database", "space_group": "C2/m", "cell": {"a": 11.843, "b": 4.851, "c": 5.224, "beta": 103.53}, "sites": [["La", "4i", 0.1302, 0, 0.3231], ["Ru", "4i", 0.191, 0, 0.8552], ["Sn", "4i", 0.4114, 0, 0.1864]]}}, "notes_on_the_results": {"notes": ["DFT reaches this structure both by itself and after a learned potential has taken the relaxation's first steps. No distortion of lower symmetry was looked for, except any that an order of spins or orbitals brings, so the crystal may be unstable against one.", "Another structure of this formula, one built by analogy with a form of LaRuGe, in space group P4/nmm, lies 32 meV per atom above the crystal.", "The relaxed crystal is itself among the listed phases, one built by analogy with a form of CeRuSn.", "No lower state came from starting with parallel or opposed spins."]}, "run_times": {"relaxation_and_ground_state": ["The learned potential PET-MAD, first guess at the structure, which DFT may not use (6 atoms): 13 s on 4 vCPUs (AMD EPYC).", "r²SCAN single point, 10 runs (6 atoms): from 8 s (240 k-points, light settings) to 31 s (640 k-points) on 4 vCPUs (AMD EPYC), summing to 3.0 min.", "r²SCAN single point, 4 runs (12 atoms, 120 k-points, spin-polarised, light settings): 11 to 19 s each on 16 vCPUs, summing to 56 s.", "r²SCAN relaxation (6 atoms, 240 k-points, 8 steps): 17 s on 16 vCPUs (AMD EPYC).", "r²SCAN relaxation (6 atoms, 120 k-points, 7 steps): 18 s on 4 vCPUs (AMD EPYC).", "r²SCAN single point with band energies (6 atoms, 360 k-points, bands at 468 k-points): 18 s on 16 vCPUs (AMD EPYC).", "r²SCAN single point with density of states (6 atoms, 128 k-points, 1,024-point k-mesh for the density of states): 14 s on 16 vCPUs (AMD EPYC).", "r²SCAN+SOC single point with density of states (6 atoms, 128 k-points, 1,024-point k-mesh for the density of states): 27 s on 16 vCPUs (AMD EPYC).", "Together these used 49 vCPU-minutes."]}}